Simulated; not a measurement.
{"formula": "Nb3SBr6Cl", "space_group": "P3m1", "property": "refractive index and optical absorption", "method": {"name": "r²SCAN+rVV10 by independent particles, moved to HSE06's gap, without excitons, local fields, phonons or spin–orbit coupling", "program": "dft", "known_error": "In our tests on 54 crystals with direct gaps over 1.2 eV, it missed the refractive index measured below the gap by 3% on average, while Abbe numbers were about a quarter too high, and absorption near the edge was often only half the measured."}, "notes": ["Local fields would lower the index and the absorption most for light polarised perpendicular to its layers. In our tests on four layered semiconductors, that index less the one within the layers was 0.2 to 0.6 too high, so a large birefringence may be half the real one, and a small one many times too small or of the wrong sign.", "The onsets share the error of HSE06's gap. We have no test on such crystals, and in our tests on other compounds of early transition metals HSE06 was usually wider than the measured gap, mostly an edge of absorption, by 0.4 to 1.0 eV."], "caution": "The crystal's structure or ground state is in some doubt; see the notes after the results.", "values": {"refractive_index_at_long_wavelengths": 2.64, "electronic_permittivity": 6.96, "refractive_index_at_589_nm": 2.72, "refractive_index_at_589_nm_by_polarisation": {"across c": 2.49, "along c": 3.16}, "birefringence_at_long_wavelengths": 0.358, "birefringence_at_589_nm": 0.668, "abbe_number": null, "onset_of_direct_absorption_at_1_per_μm_eV": 1.61, "onset_above_band_gap_eV": 0.0, "onset_of_direct_absorption_at_10_per_μm_eV": 1.84, "direct_absorption_at_589_nm_per_μm": 5.2, "efficiency_of_an_ideal_solar_cell_0.5_μm_thick_by_direct_absorption_percent": 30.1}, "structure": {"cell": {"a": 7.053, "c": 6.333}, "sites": [["Nb", "3d", 0.1361, 0.8639, 0], ["S", "1a", 0, 0, 0.2709], ["Br", "3d", 0.5021, 0.4979, 0.231], ["Br", "3d", 0.83, 0.17, 0.7319], ["Cl", "1b", "1/3", "2/3", 0.8035]], "relaxed_in": "r²SCAN+rVV10", "starting_structure": "a calculated one, made by putting other elements into a structure from the Materials Project or the Crystallography Open Database and relaxing it with the learned potential PET-OMat"}, "ground_state": {"method": "r²SCAN+rVV10", "program": "dft", "energy_above_hull_meV_per_atom": 7, "magnetic_order": "none"}, "notes_on_the_results": {"notes": ["Every transition is moved up by 0.65 eV, which makes the least direct gap 1.61 eV, as in HSE06. That is also its band gap.", "The transition across r²SCAN+rVV10's least direct gap, at M, is weak: its Kane energy 2|p|²/m is 0.09 eV, as a mean over polarisations (0.13 across c and 0.02 along c). The first transition at that point whose mean Kane energy is 1 eV or more lies 2.22 eV higher.", "The polarisations' onsets lie close together: their spread, from where one reaches 1 per μm to where all do, is 0.04 eV.", "Up to 9 eV, the mean ε₂, smoothed by 0.1 eV, has 6 peaks, of which the lowest in energy and the most prominent are 3.1 at 1.9 eV, 9.1 at 4.0 eV, 7.1 at 4.5 eV and 8.2 at 7.1 eV.", "Light of 589 nm lies above the direct gap, so the index there is the real part of a complex one, which we haven't tested and which can change fast with the wavelength. The mean index doesn't rise from 656 nm to 486, where it is 2.95 and 2.81, so it has no Abbe number.", "Sunlight (AM1.5G) offers 25.0 mA/cm² above the band gap of 1.61 eV, of which a film 500 nm thick on a mirror, with no reflection at its front, absorbs 24.9. With only the radiative loss of a perfect absorber with that gap, a film's efficiency would be 30.1%.", "The remaining notes are on the crystal's structure and ground state.", "At its size, the gap in r²SCAN+rVV10 is typically 20 to 40% too narrow, by our tests, and can be under half the real one."]}, "run_times": {"this_property": ["HSE06 single point with band energies (11 atoms, 80 k-points, bands at 5 k-points): 46 s on 16 vCPUs (AMD EPYC).", "r²SCAN+rVV10 single point with independent-particle optics (11 atoms, 150 k-points, 113 bands, k·p interpolation between the k-points): 64 s on 4 vCPUs (Intel Xeon 6975P-C).", "r²SCAN+rVV10 single point with independent-particle optics (11 atoms, 150 k-points, 1 k-point for the optics, 32 empty bands): 30 s on 4 vCPUs (Intel Xeon).", "Together these used 19 vCPU-minutes."]}}